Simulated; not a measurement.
{"formula": "RbAu(SeO4)2", "space_group": "C2/m", "property": "infrared spectrum", "method": {"name": "r²SCAN, from the harmonic vibrations at Γ and the Born charges", "program": "dft", "known_error": "In our tests of r²SCAN on 200 measured infrared and Raman lines of 41 crystals, half of the frequencies were within 1.6% and nine in ten within 7%, soft ones worst, but no intensity was compared with a measurement."}, "notes": ["By symmetry, the optical modes are 9Ag + 6Bg, seen in Raman spectra alone; and 7Au + 11Bu, seen in infrared spectra alone.", "Only a few kinds of bond are examined in naming a mode's motion, so it may also stretch others.", "The lines are at their harmonic, transverse frequencies. Stability away from Γ wasn't calculated. Intensities are areas, averaged over directions and for a mole of the formula as it's written. A relative one has the largest as 100, and is null where symmetry forbids the line. Brackets give the direction of the field that is absorbed. Only the main shares of the kinetic energy are given.", "The values leave out spin–orbit coupling.", "The remaining notes are on the crystal's structure and ground state.", "In our tests on compounds of Rh, Ir, Pd, Pt or Au with oxygen or a halogen, the gap in r²SCAN was typically 30 to 50% narrower than HSE06's, which may itself be too wide."], "values": {"infrared_active_lines": 18, "strongest_line_cm-1": 669, "its_intensity_km_per_mol": 2411, "total_intensity_km_per_mol": 5383, "highest_polar_longitudinal_frequency_cm-1": 995, "lines": [{"frequency_cm-1": 52, "symmetry": "Bu (⊥ b)", "relative_intensity": 0, "raman_active": false, "kinetic_energy": "Rb 84%"}, {"frequency_cm-1": 56, "symmetry": "Bg", "relative_intensity": null, "raman_active": true, "kinetic_energy": "O 99%", "motion": "turns SeO₄ groups"}, {"frequency_cm-1": 69, "symmetry": "Au (∥ b)", "relative_intensity": 0, "raman_active": false, "kinetic_energy": "Rb 83%"}, {"frequency_cm-1": 69, "symmetry": "Bu (⊥ b)", "relative_intensity": 0, "raman_active": false, "kinetic_energy": "O 35%, Au 34%, Rb 28%"}, {"frequency_cm-1": 90, "symmetry": "Ag", "relative_intensity": null, "raman_active": true, "kinetic_energy": "O 50%, Se 50%", "motion": "shifts SeO₄ groups"}, {"frequency_cm-1": 107, "symmetry": "Bu (⊥ b)", "relative_intensity": 2, "raman_active": false, "kinetic_energy": "Rb 57%, O 28%"}, {"frequency_cm-1": 138, "symmetry": "Bg", "relative_intensity": null, "raman_active": true, "kinetic_energy": "Se 57%, O 43%", "motion": "shifts SeO₄ groups"}, {"frequency_cm-1": 144, "symmetry": "Ag", "relative_intensity": null, "raman_active": true, "kinetic_energy": "O 62%, Se 38%", "motion": "shifts SeO₄ groups"}, {"frequency_cm-1": 149, "symmetry": "Au (∥ b)", "relative_intensity": 2, "raman_active": false, "kinetic_energy": "O 77%, Au 16%", "motion": "turns SeO₄ groups"}, {"frequency_cm-1": 152, "symmetry": "Bu (⊥ b)", "relative_intensity": 1, "raman_active": false, "kinetic_energy": "Au 48%, O 33%, Se 19%"}, {"frequency_cm-1": 166, "symmetry": "Au (∥ b)", "relative_intensity": 0, "raman_active": false, "kinetic_energy": "O 91%", "motion": "turns SeO₄ groups"}, {"frequency_cm-1": 186, "symmetry": "Ag", "relative_intensity": null, "raman_active": true, "kinetic_energy": "O 68%, Se 32%"}, {"frequency_cm-1": 242, "symmetry": "Bg", "relative_intensity": null, "raman_active": true, "kinetic_energy": "O 99%", "motion": "turns SeO₄ groups"}, {"frequency_cm-1": 251, "symmetry": "Bu (⊥ b)", "relative_intensity": 1, "raman_active": false, "kinetic_energy": "O 45%, Se 28%, Au 27%"}, {"frequency_cm-1": 266, "symmetry": "Au (∥ b)", "relative_intensity": 3, "raman_active": false, "kinetic_energy": "O 71%, Au 23%"}, {"frequency_cm-1": 289, "symmetry": "Ag", "relative_intensity": null, "raman_active": true, "kinetic_energy": "O 94%", "motion": "bends SeO₄ groups"}, {"frequency_cm-1": 313, "symmetry": "Bu (⊥ b)", "relative_intensity": 0, "raman_active": false, "kinetic_energy": "O 98%", "motion": "bends SeO₄ groups"}, {"frequency_cm-1": 340, "symmetry": "Bu (⊥ b)", "relative_intensity": 13, "raman_active": false, "kinetic_energy": "O 69%, Se 30%", "motion": "bends SeO₄ groups"}, {"frequency_cm-1": 345, "symmetry": "Au (∥ b)", "relative_intensity": 29, "raman_active": false, "kinetic_energy": "O 57%, Se 39%", "motion": "bends SeO₄ groups"}, {"frequency_cm-1": 370, "symmetry": "Bg", "relative_intensity": null, "raman_active": true, "kinetic_energy": "O 79%, Se 21%", "motion": "bends SeO₄ groups"}, {"frequency_cm-1": 379, "symmetry": "Ag", "relative_intensity": null, "raman_active": true, "kinetic_energy": "O 79%, Se 21%", "motion": "bends SeO₄ groups"}, {"frequency_cm-1": 463, "symmetry": "Bg", "relative_intensity": null, "raman_active": true, "kinetic_energy": "O 92%", "motion": "bends SeO₄ groups"}, {"frequency_cm-1": 514, "symmetry": "Au (∥ b)", "relative_intensity": 1, "raman_active": false, "kinetic_energy": "O 88%", "motion": "bends SeO₄ groups"}, {"frequency_cm-1": 536, "symmetry": "Ag", "relative_intensity": null, "raman_active": true, "kinetic_energy": "O 88%", "motion": "bends SeO₄ groups"}, {"frequency_cm-1": 583, "symmetry": "Bu (⊥ b)", "relative_intensity": 6, "raman_active": false, "kinetic_energy": "O 83%", "motion": "bends SeO₄ groups"}, {"frequency_cm-1": 669, "symmetry": "Au (∥ b)", "relative_intensity": 100, "raman_active": false, "kinetic_energy": "O 89%", "motion": "stretches Se–O antisymmetrically"}, {"frequency_cm-1": 732, "symmetry": "Bg", "relative_intensity": null, "raman_active": true, "kinetic_energy": "O 88%", "motion": "stretches Se–O antisymmetrically"}, {"frequency_cm-1": 751, "symmetry": "Bu (⊥ b)", "relative_intensity": 30, "raman_active": false, "kinetic_energy": "O 93%", "motion": "stretches Se–O"}, {"frequency_cm-1": 788, "symmetry": "Ag", "relative_intensity": null, "raman_active": true, "kinetic_energy": "O 95%", "motion": "stretches Se–O"}, {"frequency_cm-1": 917, "symmetry": "Bu (⊥ b)", "relative_intensity": 16, "raman_active": false, "kinetic_energy": "O 91%", "motion": "stretches Se–O"}, {"frequency_cm-1": 923, "symmetry": "Ag", "relative_intensity": null, "raman_active": true, "kinetic_energy": "O 88%", "motion": "stretches Se–O"}, {"frequency_cm-1": 974, "symmetry": "Bu (⊥ b)", "relative_intensity": 17, "raman_active": false, "kinetic_energy": "O 76%, Se 24%", "motion": "stretches Se–O antisymmetrically"}, {"frequency_cm-1": 975, "symmetry": "Ag", "relative_intensity": null, "raman_active": true, "kinetic_energy": "O 76%, Se 24%", "motion": "stretches Se–O antisymmetrically"}]}, "structure": {"cell": {"a": 10.772, "b": 5.27, "c": 7.485, "beta": 116.6}, "sites": [["Rb", "2a", 0, 0, 0], ["Au", "2d", 0, 0.5, 0.5], ["Se", "4i", 0.1991, 0, 0.6552], ["O", "4i", 0.1739, 0, 0.4264], ["O", "4i", 0.3557, 0, 0.8302], ["O", "8j", 0.117, 0.2486, 0.7062]], "relaxed_in": "r²SCAN", "starting_structure": "a measured one from the Crystallography Open Database"}, "ground_state": {"method": "r²SCAN", "program": "dft", "energy_above_hull_meV_per_atom": 0, "magnetic_order": "none"}, "notes_on_the_results": {"notes": ["The Born charges, as means over directions and each element's atoms, are 1.38 for Rb, 2.22 for Au, 3.72 for Se and −1.38 for O. A line's dipole needn't follow from the mean Born charges, since their principal values run from 1.13 to 1.74 for Rb, from 0.70 to 3.70 for Au, from 2.02 to 5.35 for Se and from −3.27 to −0.54 for O."]}, "run_times": {"this_property": ["r²SCAN DFPT Γ-point phonons, permittivity and Born charges with their ground state (12 atoms, 100 k-points, further k-points of its own for the field's response): 33 s on 16 vCPUs (AMD EPYC)."]}}